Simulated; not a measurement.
{"formula": "DyNiSn", "space_group": "Pnma", "property": "orbital make-up of the electronic states", "method": {"name": "r²SCAN, with Löwdin's projections of the states", "program": "our DFT code", "known_error": "In our tests on 61 crystals, our DFT code and VASP agreed within 0.05 eV on a centre and 1 point on a share nine times in ten, but another choice of orbitals often changes a share by 10 to 60% of itself, and typically moves a centre by 0.1 eV, or by 0.3 for an early metal's d and 0.7 for a metal's p."}, "notes": ["Our DFT code projects the states on free atoms' orbitals, made orthogonal by Löwdin's method, and our own script averages over energy, so counts and shares are approximate.", "A shell's centre is the mean energy of the middle 80% of its filled states, over all its element's atoms, and its marks are the means around their 10% and 90% points. Its count includes its share of the bonds, so a formally empty shell has one too.", "Energies are from the Fermi level, and states are counted down to −12 eV, or −17 for Dy 5d, Sn 5s and Sn 5p. A shell may have gaps between its marks, so its centre is a mean and needn't be a level. Weight in a distant band can pull a mark far out, and the centre too.", "Densities of states are of both spins, and are converged to about 5%, except beside narrow peaks and in dips. Those at the Fermi level are averaged over about 0.1 eV, so beside a steep edge they take in its tail.", "The rest of the states lies in shells that aren't named, such as most elements' outer s, or in no orbital, as between the atoms. Most metals' empty p shells aren't projected on, so their neighbours' counts and shares take in part of that weight.", "The d shell of Dy is wide enough to take in part of the neighbours' states, so its weight in the filled states and at the Fermi level can be too high.", "These states are calculated without spin–orbit coupling, which would split Sn 5p.", "The remaining notes are on the crystal's structure and ground state.", "Dy is calculated as trivalent, with its 4f electrons held in the core, so their moment and levels are left out. Its PAW file is pslibrary's, regenerated with an added f projector that was set by agreement with VASP.", "The ground state's values with spin–orbit coupling are our DFT code's without it, plus the changes that VASP finds in r²SCAN, since our DFT code can't add it with our PAW files that hold 4f electrons in the core."], "caution": "The crystal's structure or ground state is in some doubt; see the notes after the results.", "structure": {"cell": {"a": 7.116, "b": 4.446, "c": 7.613}, "sites": [["Dy", "4c", -0.0143, 0.25, 0.2027], ["Ni", "4c", 0.1994, 0.25, 0.5843], ["Sn", "4c", 0.31, 0.25, 0.9125]], "relaxed_in": "r²SCAN", "starting_structure": "a measured one from the Crystallography Open Database"}, "values": {"filled_shells": {"Dy 5d": {"electrons_per_atom": 2.2, "centre_eV": -2.36, "lower_mark_eV": -6.6, "upper_mark_eV": -0.4}, "Ni 3d": {"electrons_per_atom": 8.9, "centre_eV": -1.7, "lower_mark_eV": -2.7, "upper_mark_eV": -0.9}, "Sn 5s": {"electrons_per_atom": 1.3, "centre_eV": -7.87, "lower_mark_eV": -9.1, "upper_mark_eV": -4.7}, "Sn 5p": {"electrons_per_atom": 3.1, "centre_eV": -2.7, "lower_mark_eV": -4.7, "upper_mark_eV": -0.6}}, "states_at_the_fermi_level_per_eV_per_atom": 0.53, "mean_states_per_eV_per_atom_in_ranges_from_the_fermi_level": {"−1.5 to 0 eV": 1.1, "−0.3 to 0 eV": 0.63, "0 to 0.3 eV": 0.42, "0 to 1.5 eV": 0.5}, "shares_at_the_fermi_level_percent": {"Dy 5d": 35, "Ni 3d": 33, "Sn 5p": 24, "Sn 5s": 1, "the rest": 7}, "states_at_the_fermi_level_per_eV_per_atom_of_its_element": {"Dy 5d": 0.56, "Ni 3d": 0.52, "Sn 5s": 0.022, "Sn 5p": 0.39}}, "ground_state": {"method": "r²SCAN", "program": "our DFT code", "energy_above_hull_meV_per_atom": 0, "magnetic_order_without_4f_moments": "none"}, "notes_on_the_results": {"notes": ["Within 1.5 eV of the Fermi level the density of states, per eV and atom and averaged over about 0.1 eV, is highest (3.30) at the lower end of that range. Within 1.5 eV of the Fermi level it is lowest (0.32) at +0.40 eV.", "The remaining notes are on the crystal's structure and ground state.", "Learned potentials relaxed some other structures of this formula and put them higher, and DFT didn't calculate them, so one may still be lower."]}, "run_times": {"this_property": ["Our DFT code, r²SCAN single point with density of states (12 atoms, 200 k-points, 1,215-point k-mesh for the density of states): 36 s on 16 vCPUs (AMD EPYC)."]}}